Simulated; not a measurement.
{"formula": "Cs2Hg2I4Br2·H2O", "space_group": "Pc", "property": "band gap", "method": {"name": "HSE06, without phonons or spin–orbit coupling, but for the values that name the coupling", "program": "dft", "known_error": "In our tests on 150 semiconductors to which it gave 1 to 4 eV, HSE06 missed the measured gap by 0.3 eV on average, and was up to about 1 eV too narrow in ionic ones."}, "notes": ["The change that spin–orbit coupling makes to the gap is from HSE06 made self-consistent with it.", "HSE06's band edges weren't searched for again with the coupling, so its gap with that may really be narrower.", "In our tests on 16 gaps under 4 eV, HSE06 with the coupling was 0.2 eV narrower than measured on average, and it can be 1 eV narrower in an ionic crystal."], "caution": "The crystal's structure or ground state is in some doubt; see the notes after the results.", "values": {"band_gap_eV": 2.85, "gap_type": "direct", "valence_top_at": "Γ", "conduction_bottom_at": "Γ", "least_direct_gap_eV": 2.85, "band_gap_with_spin_orbit_eV": 2.62, "least_direct_gap_with_spin_orbit_eV": 2.62}, "structure": {"cell": {"a": 7.374, "b": 13.279, "c": 8.786, "beta": 93.02}, "sites": [["Cs", "2a", 0, 0.1797, 0], ["Cs", "2a", 0.4647, 0.3009, 0.6386], ["Hg", "2a", 0.9228, 0.1375, 0.4939], ["Hg", "2a", 0.9187, 0.4383, 0.3486], ["O", "2a", 0.4304, 0.1882, 0.967], ["H", "2a", 0.4585, 0.1171, 0.9646], ["H", "2a", 0.4863, 0.2106, 0.0635], ["I", "2a", 0.2354, 0.0756, 0.3718], ["I", "2a", 0.2337, 0.4048, 0.2243], ["I", "2a", 0.6782, 0.448, 0.9866], ["I", "2a", 0.6975, 0.0338, 0.6775], ["Br", "2a", 0.7034, 0.2517, 0.2947], ["Br", "2a", 0.9871, 0.3159, 0.6544]], "relaxed_in": "r²SCAN+rVV10", "starting_structure": "a measured one from the Crystallography Open Database"}, "ground_state": {"method": "r²SCAN+rVV10", "program": "dft", "energy_above_hull_meV_per_atom": 0, "band_gap_eV": 2.21, "band_gap_with_spin_orbit_eV": 2.01, "magnetic_order": "none"}, "notes_on_the_results": {"notes": ["The remaining notes are on the crystal's structure and ground state.", "The ground state's band edges weren't searched for again with spin–orbit coupling, so its gap with that may be too wide."]}, "run_times": {"this_property": ["HSE06 single point with band energies (26 atoms, 8 k-points, bands at 5 k-points): 45 s on 32 vCPUs (AMD EPYC).", "HSE06 single point (26 atoms, 6 k-points): 26 s on 32 vCPUs (AMD EPYC).", "HSE06+SOC single point (26 atoms, 6 k-points): 2.4 min on 32 vCPUs (AMD EPYC).", "Together these used 1.9 vCPU-hours."]}}